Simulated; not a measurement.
{"formula": "CaAgF6", "space_group": "P-1", "property": "relaxed structure and formation energy", "method": {"name": "r²SCAN", "program": "dft", "known_error": "On oxides and halides in our tests, it missed measured formation enthalpies by 0.07 eV per atom and volumes by 1% on average. Its competing phases and elements may have used one too. Put on one zero, their energies agreed within 0.13 meV per atom in nine of ten, but about one magnetic run in fifty ended in another state."}, "notes": ["The hull is built from a list of measured and predicted phases of these elements, in the same method. Most of those were relaxed by a learned potential and then loosely by DFT, which in a few left the potential's cell as it was.", "In our tests the cohesive energies of 22 transition metals missed by 0.4 eV per atom on average, and a compound carries its elements' errors in proportion.", "A label such as F1 counts that element's sites, in the structure's order.", "The formation energy is relative to fcc Ag, fcc Ca and F₂ molecules.", "Our list of phases has no other structure of this formula, so none was compared.", "Its gap is called direct or indirect in the zone of the magnetic cell, which is twice as large as the crystal's primitive cell and folds its bands.", "r²SCAN can choose the wrong magnetic order, or give one to a crystal that really has none."], "caution": "Some of these results are doubtful; see the notes after them.", "values": {"formation_energy_eV_per_atom": -2.168, "energy_above_hull_meV_per_atom": 37, "cohesive_energy_eV_per_atom": 3.45, "band_gap_eV": 0.9, "gap_is_direct": false, "least_direct_gap_eV": 0.98, "density_g_per_cm3": 3.93, "volume_Å3_per_atom": 13.84, "magnetic_order": "antiferromagnetic", "kind_of_order_is_decided_in_this_method": true, "net_moment_μB_per_formula_unit": 0.0, "dimensions_of_bonding": 3, "is_polar": false, "nearest_neighbours_Å": {"Ag–F": 1.91, "Ca–F": 2.27}, "neighbours": {"Ag": "6 F (2 at 1.91, 2 at 1.93 and 2 at 2.13 Å) [AgF₆ octahedron, uneven bonds, angles 78 to 102°]", "Ca": "8 F at 2.27 to 2.48 Å", "F1": "1 Ag at 1.91 Å and 1 Ca at 2.39 Å", "F2": "1 Ag at 1.93 Å and 1 Ca at 2.27 Å", "F3": "1 Ag at 2.13 Å and 2 Ca at 2.42 and 2.48 Å"}, "shortest_distances_of_other_pairs_Å": {"Ag–Ca": 3.57}, "lowest_mixture_of_other_formulas": [{"formula": "CaAg2F8", "space_group": "P4/mcc", "share_of_atoms": 0.688, "formation_energy_eV_per_atom": -2.041, "structure_is_by_analogy": true}, {"formula": "CaF2", "space_group": "Fm-3m", "share_of_atoms": 0.188, "formation_energy_eV_per_atom": -4.245, "structure_is_from": "the Materials Project"}, {"formula": "F2", "space_group": "C2/c", "share_of_atoms": 0.125, "formation_energy_eV_per_atom": -0.048, "structure_is_from": "the Materials Project"}], "energy_above_that_mixture_meV_per_atom": 37}, "structure": {"cell": {"a": 4.275, "b": 5.559, "c": 5.258, "alpha": 97.32, "beta": 101.73, "gamma": 111.82}, "sites": [["Ag", "1a", 0, 0, 0], ["Ca", "1g", 0, 0.5, 0.5], ["F", "2i", 0.2595, 0.9462, 0.7589], ["F", "2i", 0.0771, 0.7378, 0.1805], ["F", "2i", 0.38, 0.3412, 0.2926]], "relaxed_in": "r²SCAN", "before_relaxation": {"source": "a calculated one from the Alexandria database", "space_group": "P-1", "cell": {"a": 5.146, "b": 5.341, "c": 5.812, "alpha": 90.24, "beta": 115.93, "gamma": 117.23}, "sites": [["Ag", "1a", 0, 0, 0], ["Ca", "1g", 0, 0.5, 0.5], ["F", "2i", 0.1549, 0.9265, 0.7658], ["F", "2i", 0.1668, 0.7788, 0.231], ["F", "2i", 0.4678, 0.3898, 0.2454]]}}, "notes_on_the_results": {"notes": ["DFT reaches this structure both by itself and after a learned potential has taken the relaxation's first steps. No distortion of lower symmetry was looked for, except any that an order of spins or orbitals brings, so the crystal may be unstable against one.", "The crystal's relaxation moved far from the starting structure.", "Through its 6 F, Ag shares edges with 2 Ca, and corners with 4 Ca. Through its 8 F, Ca shares edges with 2 Ag and 2 Ca, and corners with 4 Ag.", "Without a U, the gap in r²SCAN of a compound with moments on an open d shell can be several times too narrow."]}, "run_times": {"relaxation_and_ground_state": ["The learned potential PET-MAD, first guess at the structure, which DFT may not use (8 atoms): 11 s on 4 vCPUs (AMD EPYC).", "r²SCAN single point, 4 runs (8 atoms): from 8 s (175 k-points, light settings) to 11 s (175 k-points, spin-polarised, light settings) on 4 vCPUs (AMD EPYC), summing to 41 s.", "r²SCAN single point, 23 runs (spin-polarised): from 6 s (8 atoms, 192 k-points, light settings) to 17 s (16 atoms, 180 k-points) on 16 vCPUs (AMD EPYC), summing to 3.9 min.", "r²SCAN relaxation, 6 runs (spin-polarised): from 8 s (8 atoms, 96 k-points, 2 steps) to 34 s (16 atoms, 96 k-points, 17 steps) on 16 vCPUs (AMD EPYC), summing to 1.9 min.", "r²SCAN single point with band energies, 2 runs (16 atoms, 180 k-points, spin-polarised): 27 s (bands at 141 k-points) and 35 s (bands at 331 k-points) on 16 vCPUs (AMD EPYC).", "Together these used 1.9 vCPU-hours."]}}